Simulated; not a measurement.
{"formula": "CsAgTcCl6", "space_group": "P-31c", "property": "refractive index and optical absorption", "method": {"name": "r²SCAN+rVV10 by independent particles, moved to HSE06's gap, without excitons, local fields, phonons or spin–orbit coupling", "program": "dft", "known_error": "We have no test on magnets, and in our tests on 54 other crystals with direct gaps over 1.2 eV, it missed the refractive index measured below the gap by 3% on average."}, "notes": ["In a magnet one shift for all transitions is crude, and those within an ion's own shell, which colour many such crystals, are missing.", "The onsets share the error of HSE06's gap. In our one test on a magnet of a 4d or 5d metal HSE06's gap was about 2 eV wider than the measured one, and in 44 magnetic insulators of 3d metals it missed by 0.7 eV on average.", "The remaining notes are on the crystal's structure and ground state.", "Without a U, the gap in r²SCAN+rVV10 of a compound with moments on an open d shell can be several times too narrow.", "r²SCAN+rVV10 can choose the wrong magnetic order, or give one to a crystal that really has none."], "caution": "Some of these results are doubtful; see the notes after them.", "structure": {"cell": {"a": 6.713, "c": 14.93}, "sites": [["Cs", "2b", 0, 0, 0], ["Ag", "2c", "1/3", "2/3", 0.25], ["Tc", "2d", "2/3", "1/3", 0.25], ["Cl", "12i", 0.0408, 0.3863, 0.658]], "relaxed_in": "r²SCAN+rVV10", "starting_structure": "a calculated one from the Alexandria database"}, "values": {"refractive_index_at_long_wavelengths": 1.83, "electronic_permittivity": 3.36, "refractive_index_at_589_nm": 1.94, "refractive_index_at_589_nm_by_polarisation": {"across c": 1.98, "along c": 1.84}, "birefringence_at_long_wavelengths": 0.069, "birefringence_at_589_nm": 0.141, "abbe_number": null, "onset_of_direct_absorption_at_1_per_μm_eV": 2.62, "onset_above_band_gap_eV": 0.0, "onset_of_direct_absorption_at_10_per_μm_eV": 2.73, "direct_absorption_at_589_nm_per_μm": 0, "efficiency_of_an_ideal_solar_cell_0.5_μm_thick_by_direct_absorption_percent": 7.6}, "ground_state": {"method": "r²SCAN+rVV10", "program": "dft", "energy_above_hull_meV_per_atom": 78, "magnetic_order": "antiferromagnetic"}, "notes_on_the_results": {"notes": ["Every transition is moved up by 1.12 eV, which makes the least direct gap 2.62 eV, as in HSE06. That is also its band gap.", "The transition across r²SCAN+rVV10's least direct gap is weak: its Kane energy 2|p|²/m is 0.04 eV, as a mean over polarisations (0.06 across c and 0.00 along c). Several states lie at each end, and the Kane energy is summed over those at one end. The first transition at that point whose mean Kane energy is 1 eV or more lies 2.91 eV higher.", "Some polarisation reaches 1 per μm at 2.62 eV, and at 2.71 eV all of them do, a spread of 0.09 eV. By axis, it is first reached at 2.62 eV across c and 2.71 eV along c.", "Up to 10 eV, the mean ε₂, smoothed by 0.1 eV, has 8 peaks, of which the lowest in energy and the most prominent are 2.2 at 2.8 eV, 3.3 at 6.3 eV, 3.8 at 7.2 eV and 3.3 at 7.8 eV.", "The mean index rises by 0.2118 from 656 to 486 nm, for an Abbe number of 4.4, which doesn't count, since the crystal absorbs at or near those wavelengths.", "Sunlight (AM1.5G) offers 4.8 mA/cm² above the band gap of 2.62 eV, of which a film 500 nm thick on a mirror, with no reflection at its front, absorbs 3.6. With only the radiative loss of a perfect absorber with that gap, a film's efficiency would be 7.6%.", "The order of its spins splits polarisations that the given structure makes alike, so the spread of the onsets is unsure, and the birefringence may owe something to that order."]}, "run_times": {"this_property": ["HSE06 single point with band energies (36 atoms, 4 k-points, bands at 8 k-points, spin-polarised): 1.8 min on 32 vCPUs (AMD EPYC).", "r²SCAN+rVV10 single point with independent-particle optics (36 atoms, 54 k-points, 390 bands, k·p interpolation between the k-points, spin-polarised): 2.0 min on 16 vCPUs (AMD EPYC).", "r²SCAN+rVV10 single point with independent-particle optics (36 atoms, 54 k-points, 1 k-point for the optics, 90 empty bands, spin-polarised): 86 s on 16 vCPUs (AMD EPYC).", "Together these used 1.8 vCPU-hours."]}}